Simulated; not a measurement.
{"formula": "Na2Ta4O11", "space_group": "R-3c", "property": "an insulator's gap by self-consistent GW, the same whatever the starting functional", "method": {"name": "QSGW, starting from the crystal as relaxed in r²SCAN", "program": "VASP 6.6.1; our DFT code", "as_run": ["QSGW, by VASP on top of our DFT code's G₀W₀, on the structure that r²SCAN relaxed in our DFT code, without spin–orbit coupling or phonons. Starting from HSE06, the levels and orbitals are iterated in both G and the screening."], "by_quantity": ["band gap, least direct gap: QSGW"], "in_general": "Quasiparticle self-consistent GW iterates the levels and orbitals until they reproduce themselves, so it doesn't depend on the starting functional. Its screening lacks the attraction between electrons and holes and is too weak, so its gaps were 0.55 eV wider than measured ones on average over 154 crystals (Großmann and colleagues, 2025). Spin–orbit coupling and phonons, which both narrow gaps, are left out. Our DFT code calculates the first step and VASP the further cycles. Our own scripts extrapolate the first step in plane waves and k-points, add the cycles' change, corrected for their coarse mesh, and interpolate onto denser bands."}, "notes": ["QSGW, by VASP on top of our DFT code's G₀W₀, on the structure that r²SCAN relaxed in our DFT code, without spin–orbit coupling or phonons. Starting from HSE06, the levels and orbitals are iterated in both G and the screening."], "values": {"band_gap_by_QSGW_in_eV": 6.54, "least_direct_gap_by_QSGW_in_eV": 6.65}, "structure": {"cell": {"a": 6.212, "c": 36.685}, "sites": [["Na", "12c", 0, 0, 0.1655], ["Ta", "6b", 0, 0, 0], ["Ta", "18e", 0.3633, 0, 0.25], ["O", "12c", 0, 0, 0.0939], ["O", "18e", 0.752, 0, 0.25], ["O", "36f", 0.0319, 0.2775, 0.5307]], "relaxed_in": "r²SCAN", "starting_structure": "a measured one from the Crystallography Open Database"}, "notes_on_the_results": {"notes": ["Band gap by QSGW: 6.54 eV, indirect, from Γ to the zone-boundary point k = (0, 0.5, 1). The least direct gap is 6.65 eV, at the zone-boundary point k = (0, 0.5, 1). Here k is in the reciprocal axes of the conventional cell.", "Between the two edge states HSE06 gives a gap of 5.05 eV, one step of GW from it gives 5.77 and QSGW gives 6.54.", "Spin–orbit coupling narrows r²SCAN's gap by 0.13 eV, which isn't included."], "on_the_method": {"caveats": ["The numerical error is about ±0.11 eV, its largest part from the first step's extrapolations."], "uncertainty_of_the_calculation": {"band gap": "0.11 eV"}}}, "run_times": {"this_calculation": ["Our DFT code, G₀W₀@HSE06 quasiparticle energies with their ground state (34 atoms, 4 k-points, 1,064 bands, 100 eV screening cutoff): 69 s on 4 vCPUs (Intel Xeon).", "Our DFT code, G₀W₀@HSE06 quasiparticle energies with their ground state (34 atoms, 16 k-points, 1,064 bands, 100 eV screening cutoff): 56 s on 16 vCPUs (AMD EPYC).", "Our DFT code, G₀W₀@r²SCAN quasiparticle energies with their ground state (34 atoms, 4 k-points, 1,064 bands, 100 eV screening cutoff): 35 s on 4 vCPUs (Intel Xeon).", "Our DFT code, G₀W₀@r²SCAN quasiparticle energies with their ground state, 2 runs (34 atoms, 4 k-points): 16 s (1,190 bands, 105 eV screening cutoff) and 52 s (2,159 bands, 165 eV screening cutoff) on 16 vCPUs (AMD EPYC).", "Our DFT code, G₀W₀@r²SCAN quasiparticle energies with their ground state (34 atoms, 4 k-points, 4,083 bands, 260 eV screening cutoff): 3.5 min on 60 vCPUs (AMD EPYC).", "Our DFT code, r²SCAN single point with band energies (34 atoms, 32 k-points, bands at 2 k-points): 18 s on 4 vCPUs (Intel Xeon).", "Our DFT code, r²SCAN+SOC single point with band energies (34 atoms, 32 k-points, with a search for the band edges over many further k-points): 27 s on 16 vCPUs (Intel Xeon)."]}}